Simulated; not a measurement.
{"formula": "Pd3Pt4Zn", "space_group": "C2/m", "property": "electric field gradients and quadrupole couplings", "method": {"name": "r²SCAN", "program": "our DFT code", "known_error": "These runs use's own PAW data, which differ from the ground state's."}, "notes": ["The gradients are for atoms at rest. Vzz is the tensor's principal value of largest size. A coupling is the size of eQVzz/h, for the isotope's tabulated quadrupole moment Q (Stone, IAEA, INDC(NDS)-0833, 2021). A site's number counts its element's sites in the structure's order.", "Spin–orbit coupling is left out, which can move the gradients at and beside Pt. In our tests it moved some heavy elements' by next to nothing, and Bi's in Bi₂Se₃ by over half."], "caution": "Some of these results are doubtful; see the notes after them.", "values": {"sites": {"Pd1": {"Vzz_1e21_V_per_m2": 3.86, "asymmetry": 0.48, "isotope": "105Pd", "quadrupole_coupling_size_MHz": 61.6, "highest_NQR_line_MHz": 17.7}, "Pd2": {"Vzz_1e21_V_per_m2": -2.21, "asymmetry": 0.43, "isotope": "105Pd", "quadrupole_coupling_size_MHz": 35.2, "highest_NQR_line_MHz": 10.2}, "Pt1": {"Vzz_1e21_V_per_m2": 2.52, "asymmetry": 0.96, "Vzz_axis": "at 49° to its shortest bond (to Zn)"}, "Pt2": {"Vzz_1e21_V_per_m2": -4.42, "asymmetry": 0.56, "Vzz_axis": "towards a neighbouring Pd"}, "Zn": {"Vzz_1e21_V_per_m2": -3.32, "asymmetry": 0.41, "isotope": "67Zn", "quadrupole_coupling_size_MHz": 9.78, "highest_NQR_line_MHz": 2.85}}}, "structure": {"cell": {"a": 18.791, "b": 2.762, "c": 4.731, "beta": 103.83}, "sites": [["Pd", "2a", 0, 0, 0], ["Pd", "4i", 0.251, 0, 0.2516], ["Pt", "4i", 0.1202, 0, 0.4692], ["Pt", "4i", 0.3759, 0, 0.0276], ["Zn", "2d", 0, 0.5, 0.5]], "relaxed_in": "r²SCAN", "starting_structure": "a calculated one from the Alexandria database"}, "ground_state": {"method": "r²SCAN", "program": "our DFT code", "energy_above_hull_meV_per_atom": 19, "magnetic_order": "none"}, "notes_on_the_results": {"notes": ["By Löwdin's projections in our DFT code, Pt1's d orbitals hold 9.03 electrons, and dxy + dx²−y² − (dxz + dyz)/2 − dz² is 0.00, with z along the axis of Vzz; Pt2's d orbitals hold 8.97 electrons, and dxy + dx²−y² − (dxz + dyz)/2 − dz² is −0.07, with z along the axis of Vzz. These counts move charge from anions to cations, so they compare only between sites with like neighbours, and to about 0.03 electron. A positive imbalance makes Vzz more positive, but uneven p orbitals, which aren't counted, often outweigh it.", "The gradient at Pd1, Pd2, Pt1 and Pt2 is what is left of large parts that cancel. In our repeats of gradients over 0.3 × 10²¹ V/m² that passed our other checks, our DFT code's and VASP's sizes differed by over a quarter at 3 of 36 sites of Pd.", "At Pd1, Pd2 and Zn, a coarser mesh of k-points may change the gradient by up to a quarter, or by 0.04 × 10²¹ V/m² where it is small.", "We haven't compared a gradient at Pt1 and Pt2 with measurement, so the known error doesn't cover it.", "Where the asymmetry is near 1, Vzz's sign and axis say little."]}, "run_times": {"this_property": ["Our DFT code, r²SCAN single point with electric field gradients (8 atoms, 3,240 k-points): 1.8 min on 16 vCPUs (Intel Xeon).", "Our DFT code, r²SCAN single point with electric field gradients on a coarser k-mesh as a check (8 atoms, 1,568 k-points): 1.9 min on 4 vCPUs (Intel Xeon).", "Our DFT code, r²SCAN single point (8 atoms, 784 k-points): 16 s on 16 vCPUs (AMD EPYC).", "Together these used 40 vCPU-minutes."]}}